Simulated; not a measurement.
{"material": "Ag(111) on SnO₂(110) (rutile structure)", "family": "metal films on oxides and halides", "design": {"metal": "Ag(111)", "substrate": "SnO2(110)"}, "interface": "Ag(111) on SnO₂(110) (rutile structure)", "metal_structure": "fcc", "model": "A clean film on a clean face, at 0 K. It is strained to a common cell with at least six of its atoms to a layer, and never to a smaller one or a multiple of that, even where the two lattices match, so it usually meets the face at many different sites. The work of adhesion is the work to part them, or twice the metal's surface energy if that is less. The contact angle follows from it by the Young–Dupré equation.", "method": "r²SCAN+rVV10 with PAW at 450 eV, in the DFT code. The learned potential PET-MAD searched for the face's reconstruction and the film's placing, and DFT relaxed the lowest that it found, with the ceramic's lower half held and the film's outer layers rigid. There is no dipole correction. Each material's crystal and surface energy, and an insulator's band edges, were calculated once beforehand, and aren't among this design's timed runs.", "check_against_measurements": {"summary": "The work of adhesion was compared with published wetting, mostly read at second hand (Harding 1970, Ogino 1973, Li 1992, Gladkikh 2015, and others). Nearly all is of liquid drops, whose works were divided by 0.78, the median ratio of the liquids' measured tensions to the calculated surface energies. On 46 pairs, changes were 0.73 J/m² off, against 0.84 for predicting none, but changes of substrate alone were no better than predicting none, and Fe, Co and Ni on silica came out about 1 J/m² too low. So the least change is supported only for a change of metal. A single contact angle, fitted to all pairs, does better, at 0.60. Pairs that reacted in the laboratory were left out, though some are allowed here, such as Ti on MgO. The angle was not scored, and the height and the barrier are unchecked. Three pairs that were found later, on Y₂O₃ and BaTiO₃, were missed by 0.4 to 0.6 J/m², and leave those figures nearly as they are. Only 16 of the listed crystals were compared, so the rest are unchecked, as are films of Sb, Bi and compounds.", "properties": {"work of adhesion": {"bar": "missed, with an error in a change of 0.73 J/m² where at most 0.45 was allowed, and 73% of signs right where 80% were needed", "least_change_taken_as_resolved": "0.8 J/m²"}}, "failed": {"a work of adhesion's change between two substrates": "an error in a change of 0.68 J/m², against a bar of 0.45 and 0.60 for predicting no change"}}, "warnings": ["A barrier below about 1 eV may be no barrier at all, since r²SCAN's Fermi level stops near its own conduction edge, which lies up to 0.8 eV below HSE06's."], "caution": "Some of these results are doubtful; see the notes after them.", "work_of_adhesion_J_per_m2": 1.28, "work_to_part_J_per_m2": 1.28, "work_to_part_before_sides_relax_J_per_m2": 1.57, "work_to_part_by_PET_MAD_J_per_m2": 0.79, "given_back_as_sides_relax_J_per_m2": {"film": 0.04, "ceramic": 0.25}, "contact_angle_degrees": 88, "metal_surface_energy_J_per_m2": 1.24, "ceramic_surface_energy_mean_of_both_faces_J_per_m2": 1.61, "first_layer_above_highest_ceramic_atom_angstrom": 1.83, "first_layer_to_nearest_ceramic_atom": {"Ag–O": {"least_angstrom": 2.14, "mean_angstrom": 2.72, "film_atoms": 12, "film_atoms_near_the_least": 5, "near_means_within_angstrom": 0.35}, "Ag–Sn": {"least_angstrom": 3.06, "mean_angstrom": 3.44, "film_atoms": 12, "film_atoms_near_the_least": 4, "near_means_within_angstrom": 0.35}}, "in_the_top_angstrom_of_a_cell_of_the_bare_face": "1 O", "area_angstrom2": 85.8, "film_principal_strains": [0.0216, -0.0264], "angle_as_laid_between_film_shortest_in_plane_bond_and_face_shortest_repeat_degrees": 22.8, "k_mesh": [4, 2, 1], "electron_barrier_with_HSE06_edges_eV": -0.34, "ceramic_HSE06_gap_on_its_mesh_eV": 2.92, "barrier_range_over_the_middle_atoms_eV": 0.82, "barrier_definition": "The bulk's HSE06 conduction edge, lined up on the electrostatic potential at the slab's middle atoms, less the slab's r²SCAN+rVV10 Fermi level. The range is the span of those atoms' line-ups. That span is between single sites of a thin, relaxed slab, and isn't the mean's error. In 173 test designs the innermost atoms alone moved the mean by at most about 0.25 eV.", "bulk_HSE06_and_r2SCAN_edges_seconds_on_16_CPUs": 33, "structure_relaxed_by_PET_MAD": {"cell_angstrom": [[-6.712, 3.197, 0.0], [-6.712, -9.592, 0.0], [0.0, 0.0, 29.362]], "elements": ["O", "O", "O", "O", "Sn", "Sn", "Sn", "Sn", "Sn", "Sn", "Sn", "Sn", "O", "O", "O", "O", "O", "O", "O", "O", "O", "O", "O", "O", "O", "O", "O", "O", "Sn", "Sn", "Sn", "Sn", "Sn", "Sn", "Sn", "Sn", "O", "O", "O", "O", "O", "O", "O", "O", "O", "O", "O", "O", "O", "O", "O", "O", "Sn", "Sn", "Sn", "Sn", "Sn", "Sn", "Sn", "Sn", "O", "O", "O", "O", "O", "O", "O", "O", "O", "O", "O", "O", "Ag", "Ag", "Ag", "Ag", "Ag", "Ag", "Ag", "Ag", "Ag", "Ag", "Ag", "Ag", "Ag", "Ag", "Ag", "Ag", "Ag", "Ag", "Ag", "Ag", "Ag", "Ag", "Ag", "Ag", "Ag", "Ag", "Ag", "Ag", "Ag", "Ag", "Ag", "Ag", "Ag", "Ag", "Ag", "Ag", "Ag", "Ag", "Ag", "Ag", "Ag", "Ag", "Ag", "Ag", "Ag", "Ag", "Ag", "Ag"], "positions_angstrom": [[-10.069, -6.395, 5.5], [-10.069, -3.197, 5.5], [-3.357, -0.0, 5.5], [-3.357, -3.197, 5.5], [-6.712, -6.395, 6.886], [-6.712, -3.198, 6.886], [-0.0, -0.0, 6.886], [-6.712, -0.0, 6.886], [-10.068, -4.796, 6.672], [-3.356, -4.796, 6.672], [-3.356, 1.599, 6.672], [-3.356, -1.599, 6.672], [-12.18, -4.796, 6.657], [-5.468, -4.796, 6.657], [-5.468, 1.598, 6.657], [-5.468, -1.599, 6.657], [-7.956, -4.796, 6.657], [-7.956, -1.599, 6.657], [-7.956, -7.994, 6.657], [-1.244, -1.599, 6.657], [-10.067, -6.395, 8.12], [-10.067, -3.198, 8.12], [-3.355, -0.0, 8.12], [-3.355, -3.198, 8.12], [-6.712, -6.395, 8.879], [-6.712, -3.197, 8.879], [-0.0, 0.0, 8.879], [-6.712, 0.0, 8.879], [-10.068, -6.395, 10.178], [-10.068, -3.197, 10.178], [-3.356, 0.0, 10.178], [-3.356, -3.197, 10.178], [-6.712, -4.796, 10.178], [-6.712, -1.599, 10.178], [-6.712, -7.994, 10.178], [-6.712, 1.599, 10.178], [-8.764, -4.796, 10.178], [-8.764, -1.599, 10.178], [-8.764, -7.994, 10.178], [-2.052, -1.599, 10.178], [-11.371, -4.796, 10.178], [-4.66, -4.796, 10.178], [-4.66, 1.599, 10.178], [-4.66, -1.599, 10.178], [-6.712, -6.424, 11.541], [-6.715, -3.174, 11.536], [-0.017, -0.014, 11.486], [-6.7, 0.018, 11.491], [-10.089, -6.435, 12.247], [-10.069, -3.198, 12.218], [-3.348, 0.003, 12.267], [-3.328, -3.155, 12.243], [-6.671, -6.388, 13.628], [-6.748, -3.2, 13.622], [0.005, -0.005, 13.477], [-6.712, 0.008, 13.49], [-10.056, -4.807, 13.522], [-3.364, -4.784, 13.517], [-3.341, 1.595, 13.594], [-3.367, -1.593, 13.59], [-12.119, -4.855, 13.605], [-5.4, -4.758, 13.491], [-5.43, 1.6, 13.7], [-5.43, -1.562, 13.684], [-8.02, -4.831, 13.495], [-8.014, -1.539, 13.589], [-7.988, -8.036, 13.726], [-1.277, -1.588, 13.711], [-10.087, -6.378, 14.881], [-10.063, -3.196, 14.77], [-3.365, -0.0, 14.91], [-3.335, -3.214, 14.871], [-16.236, -7.672, 16.874], [-20.161, -4.754, 16.733], [-17.38, -5.058, 16.872], [-17.958, -10.069, 16.795], [-21.83, -7.126, 16.693], [-19.1, -7.404, 16.693], [-19.625, -12.504, 16.539], [-23.515, -9.557, 16.925], [-20.683, -9.804, 16.531], [-21.224, -14.898, 16.701], [-25.194, -11.984, 16.698], [-22.352, -12.24, 16.799], [-17.58, -6.672, 19.166], [-14.753, -6.902, 19.137], [-18.671, -3.976, 19.133], [-19.246, -9.052, 19.102], [-16.441, -9.329, 19.133], [-20.365, -6.383, 19.102], [-20.909, -11.423, 19.052], [-18.136, -11.708, 19.128], [-22.019, -8.775, 19.116], [-22.572, -13.85, 19.142], [-19.775, -14.086, 19.064], [-23.707, -11.196, 19.15], [-18.881, -5.622, 21.509], [-16.085, -5.889, 21.509], [-13.288, -6.155, 21.509], [-20.559, -8.02, 21.509], [-17.763, -8.287, 21.509], [-14.966, -8.553, 21.509], [-22.237, -10.418, 21.509], [-19.441, -10.685, 21.509], [-16.644, -10.951, 21.509], [-23.915, -12.817, 21.509], [-21.119, -13.083, 21.509], [-18.322, -13.35, 21.509], [-16.271, -7.576, 23.862], [-20.186, -4.645, 23.862], [-17.39, -4.912, 23.862], [-17.949, -9.974, 23.862], [-21.864, -7.043, 23.862], [-19.068, -7.31, 23.862], [-19.627, -12.372, 23.862], [-23.542, -9.441, 23.862], [-20.746, -9.708, 23.862], [-21.305, -14.77, 23.862], [-25.22, -11.84, 23.862], [-22.424, -12.106, 23.862]]}, "structure_relaxed_by_DFT": {"cell_angstrom": [[-6.712, 3.197, 0.0], [-6.712, -9.592, 0.0], [0.0, 0.0, 29.362]], "elements": ["O", "O", "O", "O", "Sn", "Sn", "Sn", "Sn", "Sn", "Sn", "Sn", "Sn", "O", "O", "O", "O", "O", "O", "O", "O", "O", "O", "O", "O", "O", "O", "O", "O", "Sn", "Sn", "Sn", "Sn", "Sn", "Sn", "Sn", "Sn", "O", "O", "O", "O", "O", "O", "O", "O", "O", "O", "O", "O", "O", "O", "O", "O", "Sn", "Sn", "Sn", "Sn", "Sn", "Sn", "Sn", "Sn", "O", "O", "O", "O", "O", "O", "O", "O", "O", "O", "O", "O", "Ag", "Ag", "Ag", "Ag", "Ag", "Ag", "Ag", "Ag", "Ag", "Ag", "Ag", "Ag", "Ag", "Ag", "Ag", "Ag", "Ag", "Ag", "Ag", "Ag", "Ag", "Ag", "Ag", "Ag", "Ag", "Ag", "Ag", "Ag", "Ag", "Ag", "Ag", "Ag", "Ag", "Ag", "Ag", "Ag", "Ag", "Ag", "Ag", "Ag", "Ag", "Ag", "Ag", "Ag", "Ag", "Ag", "Ag", "Ag"], "positions_angstrom": [[-10.069, -6.395, 5.5], [-10.069, -3.197, 5.5], [-3.357, 0.0, 5.5], [-3.357, -3.197, 5.5], [-6.712, -6.395, 6.886], [-6.712, -3.198, 6.886], [-0.0, -0.0, 6.886], [-6.712, -0.0, 6.886], [-10.068, -4.796, 6.672], [-3.356, -4.796, 6.672], [-3.356, 1.599, 6.672], [-3.356, -1.599, 6.672], [-12.18, -4.796, 6.657], [-5.468, -4.796, 6.657], [-5.468, 1.598, 6.657], [-5.468, -1.599, 6.657], [-7.956, -4.796, 6.657], [-7.956, -1.599, 6.657], [-7.956, -7.994, 6.657], [-1.244, -1.599, 6.657], [-10.067, -6.395, 8.12], [-10.067, -3.198, 8.12], [-3.355, -0.0, 8.12], [-3.355, -3.198, 8.12], [-6.712, -6.395, 8.879], [-6.712, -3.197, 8.879], [-0.0, 0.0, 8.879], [-6.712, 0.0, 8.879], [-10.068, -6.395, 10.178], [-10.068, -3.197, 10.178], [-3.356, 0.0, 10.178], [-3.356, -3.197, 10.178], [-6.712, -4.796, 10.178], [-6.712, -1.599, 10.178], [-6.712, -7.994, 10.178], [-6.712, 1.599, 10.178], [-8.764, -4.796, 10.178], [-8.764, -1.599, 10.178], [-8.764, -7.994, 10.178], [-2.052, -1.599, 10.178], [-11.371, -4.796, 10.178], [-4.66, -4.796, 10.178], [-4.66, 1.599, 10.178], [-4.66, -1.599, 10.178], [-6.713, -6.402, 11.504], [-6.709, -3.19, 11.506], [-0.008, -0.002, 11.497], [-6.703, 0.002, 11.493], [-10.064, -6.414, 12.223], [-10.069, -3.198, 12.202], [-3.354, 0.0, 12.233], [-3.357, -3.179, 12.222], [-6.692, -6.392, 13.563], [-6.73, -3.2, 13.569], [0.001, -0.004, 13.536], [-6.711, 0.003, 13.531], [-10.065, -4.803, 13.522], [-3.356, -4.791, 13.522], [-3.351, 1.597, 13.563], [-3.36, -1.597, 13.563], [-12.127, -4.816, 13.603], [-5.41, -4.78, 13.588], [-5.418, 1.595, 13.625], [-5.42, -1.589, 13.678], [-8.011, -4.815, 13.587], [-8.007, -1.577, 13.6], [-8.002, -8.0, 13.682], [-1.292, -1.598, 13.628], [-10.113, -6.379, 14.849], [-10.062, -3.198, 14.756], [-3.357, 0.001, 14.862], [-3.313, -3.214, 14.846], [-16.217, -7.674, 16.817], [-20.147, -4.757, 16.604], [-17.372, -5.065, 16.811], [-17.964, -10.075, 16.748], [-21.818, -7.129, 16.646], [-19.082, -7.418, 16.634], [-19.591, -12.496, 16.574], [-23.504, -9.569, 16.894], [-20.7, -9.813, 16.576], [-21.211, -14.899, 16.629], [-25.188, -11.989, 16.644], [-22.329, -12.249, 16.748], [-17.577, -6.678, 19.076], [-14.746, -6.905, 19.045], [-18.67, -3.989, 19.042], [-19.237, -9.047, 19.031], [-16.437, -9.332, 19.049], [-20.36, -6.371, 19.007], [-20.914, -11.43, 19.009], [-18.133, -11.714, 19.062], [-22.011, -8.768, 19.05], [-22.57, -13.865, 19.052], [-19.775, -14.097, 18.999], [-23.71, -11.218, 19.071], [-18.888, -5.617, 21.393], [-16.091, -5.883, 21.393], [-13.294, -6.15, 21.393], [-20.565, -8.015, 21.393], [-17.769, -8.281, 21.393], [-14.972, -8.548, 21.393], [-22.243, -10.413, 21.393], [-19.447, -10.679, 21.393], [-16.65, -10.946, 21.393], [-23.921, -12.811, 21.393], [-21.125, -13.077, 21.393], [-18.328, -13.344, 21.393], [-16.277, -7.571, 23.746], [-20.193, -4.64, 23.746], [-17.396, -4.906, 23.746], [-17.955, -9.969, 23.746], [-21.87, -7.038, 23.746], [-19.074, -7.304, 23.746], [-19.633, -12.367, 23.746], [-23.548, -9.436, 23.746], [-20.752, -9.702, 23.746], [-21.311, -14.765, 23.746], [-25.226, -11.834, 23.746], [-22.43, -12.1, 23.746]]}, "notes_on_the_results": {"known_limit": "The size of a negative barrier is unsure. Such a value says only that this method finds no barrier, with r²SCAN+rVV10's Fermi level above even HSE06's bulk conduction edge. Electrons can then enter the ceramic and bend its bands over 1 to 3 nm, so the value depends on the depth at which it's read, which here is the middle of a thin slab. On TiO₂ and titanates, and less so on NaTaO₃ and WO₃, a negative value may come more from the line-up than from bending, as it depends on which atoms place the edge. Which atoms place the edge correctly wasn't established."}, "run_times": ["search of a film's placings with PET-MAD (120 atoms): 64 s on 16 vCPUs (AMD EPYC).", "r²SCAN+rVV10 relaxation of a slab, 5 runs (48 to 120 atoms): 31 to 674 s each on 16 vCPUs (AMD EPYC, Intel Xeon).", "r²SCAN+rVV10 levels of a slab (120 atoms): 250 s on 16 vCPUs (Intel Xeon)."]}